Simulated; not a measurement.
{"formula": "Rb3K2NaBr6", "space_group": "C2/m", "property": "refractive index and optical absorption", "method": {"name": "r²SCAN+rVV10 by independent particles, moved to HSE06's gap, without excitons, local fields, phonons or spin–orbit coupling", "program": "dft", "known_error": "In our tests on 54 crystals with direct gaps over 1.2 eV, it missed the refractive index measured below the gap by 3% on average, while Abbe numbers were about a quarter too high, and absorption near the edge was often only half the measured."}, "notes": ["The onsets rest on HSE06's gap, which is too narrow in such halides, and leave out excitons, which lower a real edge and so take back part of that error. In our tests on five, that gap lay from 1.5 eV under the measured edge of absorption to 0.3 above it.", "The remaining notes are on the crystal's structure and ground state.", "The gap of a halide in r²SCAN+rVV10 is typically 25 to 35% too narrow, by our tests."], "caution": "Some of these results are doubtful; see the notes after them.", "values": {"refractive_index_at_long_wavelengths": 1.62, "electronic_permittivity": 2.63, "refractive_index_at_589_nm": 1.64, "birefringence_at_long_wavelengths": 0.002, "birefringence_at_589_nm": 0.002, "abbe_number": 38, "onset_of_direct_absorption_at_1_per_μm_eV": 5.49, "onset_above_band_gap_eV": 0.02, "onset_of_direct_absorption_at_10_per_μm_eV": 6.26, "direct_absorption_at_589_nm_per_μm": 0, "efficiency_of_an_ideal_solar_cell_0.5_μm_thick_by_direct_absorption_percent": 0.0}, "structure": {"cell": {"a": 8.052, "b": 13.936, "c": 8.111, "beta": 109.37}, "sites": [["Rb", "2a", 0, 0, 0], ["Rb", "4g", 0, 0.329, 0], ["K", "4h", 0, 0.1656, 0.5], ["Na", "2d", 0, 0.5, 0.5], ["Br", "4i", 0.2594, 0, 0.7307], ["Br", "8j", 0.2342, 0.3411, 0.7268]], "relaxed_in": "r²SCAN+rVV10", "starting_structure": "a calculated one from the Alexandria database"}, "ground_state": {"method": "r²SCAN+rVV10", "program": "dft", "energy_above_hull_meV_per_atom": 18, "magnetic_order": "none"}, "notes_on_the_results": {"notes": ["Every transition is moved up by 0.64 eV, which makes the least direct gap 5.48 eV, as in HSE06. That is also its band gap.", "The transition across r²SCAN+rVV10's least direct gap, at Γ, is allowed: its Kane energy 2|p|²/m is 7.39 eV, as a mean over polarisations. That is summed over the 3 transitions within about 0.03 eV of the lowest.", "The polarisations' onsets lie close together: their spread, from where one reaches 1 per μm to where all do, is 0.02 eV.", "Up to 12 eV, the mean ε₂, smoothed by 0.1 eV, has peaks of 4.0 at 8.0 eV and 4.4 at 10.6 eV.", "Spin–orbit coupling, which is left out, narrows the least direct gap by 0.17 eV, and may move the onsets by as much."]}, "run_times": {"this_property": ["HSE06 single point with band energies (12 atoms, 18 k-points, bands at 4 k-points): 7 s on 16 vCPUs (AMD EPYC).", "r²SCAN+rVV10 single point with independent-particle optics (12 atoms, 36 k-points, 121 bands, k·p interpolation between the k-points): 2.3 min on 4 vCPUs (Intel Xeon).", "r²SCAN+rVV10 single point with independent-particle optics (12 atoms, 36 k-points, 1 k-point for the optics, 40 empty bands): 44 s on 4 vCPUs (Intel Xeon).", "Together these used 14 vCPU-minutes."]}}